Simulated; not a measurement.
{"formula": "Li3Co3CrO8", "space_group": "C2/m", "property": "refractive index and optical absorption", "method": {"name": "r²SCAN+U by independent particles, moved to HSE06's gap, without excitons, local fields, phonons or spin–orbit coupling", "program": "dft", "known_error": "In our test on pyrite, in which so large a shift was set by d levels, this method put the edge of absorption over 1 eV too high."}, "notes": ["HSE06 can hold up moments and open a false gap in a compound that is really a metal, as many with one d electron or a mixed valence are.", "The onsets share the error of HSE06's gap. In our tests on 44 magnetic insulators of 3d metals, HSE06 missed the measured gap, mostly an edge of absorption, by 0.7 eV on average, and was usually too wide.", "The remaining notes are on the crystal's structure and ground state.", "r²SCAN+U can choose the wrong magnetic order, or give one to a crystal that really has none."], "caution": "Some of these results are doubtful; see the notes after them.", "values": {"refractive_index_at_long_wavelengths": 2.4, "electronic_permittivity": 5.77, "refractive_index_at_589_nm": 2.48, "refractive_index_at_589_nm_by_polarisation": {"along b": 2.68, "perpendicular to the ab plane": 2.31, "along a": 2.59}, "birefringence_at_long_wavelengths": 0.499, "birefringence_at_589_nm": 0.367, "abbe_number": null, "onset_of_direct_absorption_at_1_per_μm_eV": 1.83, "onset_above_band_gap_eV": 0.01, "onset_of_direct_absorption_at_10_per_μm_eV": 1.95, "direct_absorption_at_589_nm_per_μm": 20, "efficiency_of_an_ideal_solar_cell_0.5_μm_thick_by_direct_absorption_percent": 25.9}, "structure": {"cell": {"a": 9.792, "b": 5.587, "c": 5.689, "beta": 123.47}, "sites": [["Li", "2a", 0, 0, 0], ["Li", "4e", 0.25, 0.25, 0], ["Co", "2c", 0, 0, 0.5], ["Co", "4f", 0.25, 0.25, 0.5], ["Cr", "2d", 0, 0.5, 0.5], ["O", "4i", 0.2314, 0, 0.7098], ["O", "4i", 0.2594, 0, 0.2767], ["O", "8j", 0.0145, 0.2506, 0.2875]], "relaxed_in": "r²SCAN+U (U = 2.3 eV on Co and 1 eV on Cr)", "starting_structure": "a calculated one from the Materials Project"}, "ground_state": {"method": "r²SCAN+U", "program": "dft", "energy_above_hull_meV_per_atom": 63, "magnetic_order": "antiferromagnetic", "kind_of_order_is_decided_in_this_method": false}, "notes_on_the_results": {"notes": ["The shift to HSE06's gap, of 1.24 eV, is probably set by d or f levels. It would then be false for the other transitions, and this spectrum far from the real one.", "Every transition is moved up by 1.24 eV, which makes the least direct gap 1.82 eV, as in HSE06. That is also its band gap.", "The transition across r²SCAN+U's least direct gap is weak: its Kane energy 2|p|²/m is 0.05 eV, as a mean over polarisations. No transition at that point up to 3.0 eV higher has a mean Kane energy of 1 eV.", "Some polarisation reaches 1 per μm at 1.82 eV, and at 1.92 eV all of them do, a spread of 0.10 eV. The first polarisation lies at 25° from a and the last at 52° from c, 83° apart.", "Up to 9 eV, the mean ε₂, smoothed by 0.1 eV, has peaks of 4.3 at 2.1 eV, 6.7 at 5.6 eV and 6.5 at 7.0 eV.", "Light of 589 nm lies above the direct gap, so the index there is the real part of a complex one, which we haven't tested and which can change fast with the wavelength. The mean index doesn't rise from 656 nm to 486, where it is 3.07 and 2.20, so it has no Abbe number.", "Sunlight (AM1.5G) offers 19.1 mA/cm² above the band gap of 1.82 eV, of which a film 500 nm thick on a mirror, with no reflection at its front, absorbs 18.5. With only the radiative loss of a perfect absorber with that gap, a film's efficiency would be 25.9%. That is as uncertain as the absorption near the edge.", "The shift exceeds the gap that it corrects, so the strength of the absorption near the edge is uncertain. Where that absorption is strong, the index is uncertain too, even at long wavelengths. In a magnet one shift for all transitions is crude, and those within an ion's own shell, which colour many such crystals, are missing.", "If this gap lies between the filled and the empty d levels of Co, HSE06 may overstate it, since in pyrite it sets such levels over 1 eV farther apart than GW does (Zhang and Jiang, 2021, Front. Chem. 9, 747972). The onsets would then be too high, and the index too low.", "The remaining notes are on the crystal's structure and ground state.", "The magnetic order is undecided, since the lowest states are too close to rank with confidence.", "The gap depends on the order: in r²SCAN+U and on the same k-points, another state, with a net moment of 2.0 μB per formula unit, has a gap that is 0.10 eV narrower.", "In our tests on oxides of tetravalent or pentavalent Cr, so narrow a gap in r²SCAN with a U was typically a quarter of HSE06's. So it may be several times too narrow, though the only one that we could set against measurement was too wide."]}, "run_times": {"this_property": ["HSE06 single point with band energies (30 atoms, 30 k-points, bands at 4 k-points, spin-polarised): 73 s on 16 vCPUs (Intel Xeon).", "r²SCAN+U single point with independent-particle optics (30 atoms, 160 k-points, 40-point k-mesh for the optics, 230 bands, k·p interpolation between the k-points, spin-polarised): 2.7 min on 16 vCPUs (Intel Xeon).", "r²SCAN+U single point with independent-particle optics (30 atoms, 160 k-points, 1 k-point for the optics, 76 empty bands, spin-polarised): 5.4 min on 16 vCPUs (Intel Xeon).", "Together these used 2.5 vCPU-hours."]}}